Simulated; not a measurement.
{"formula": "Ba3Cu4Ga2", "space_group": "C2/m", "property": "optical response and colour of a metal", "method": {"name": "r²SCAN", "program": "dft", "known_error": "In our tests on 21 metals, its reflectance near 633 nm missed the measured one by 4 percentage points in the median, but by 19 to 28 in copper, TiN and AuAl₂, and in an earlier test by 38 in VN."}, "notes": ["The spectrum is that of independent particles, without local fields or spin–orbit coupling. The free electrons' damping isn't calculated, but taken as 0.1 eV. The transitions between bands are smeared by 0.1 eV, and their lifetimes, which would smooth peaks and dips, are left out.", "A reflectance is a flat surface's at normal incidence, and the colour is that of its mirror reflection in daylight. They and ε are means over polarisations. The film is free-standing and has that mean ε, and the sunlight is AM1.5G. The sphere is far smaller than the wavelength, and a value for a range is a mean over photon energy. The dip is the lowest clear local minimum from 390 to 750 nm, and its place is only rough.", "r²SCAN puts the filled d bands of Cu too high, so any transitions from them begin too low, in a true metal by some tenths of an eV.", "The lowest plasmon is taken as the first energy at which ε₁ rises through zero with an ε₂ under 2, or under 5 if that zero is sharp. The strongest peak of energy loss can lie far higher. Over 8 eV ε₁ often grazes zero, so the plasmon can be many eV wide, and another zero could have counted. Its energy hasn't been tested against measurement."], "structure": {"cell": {"a": 11.619, "b": 4.317, "c": 9.284, "beta": 100.36}, "sites": [["Ba", "2a", 0, 0, 0], ["Ba", "4i", 0.3881, 0, 0.6109], ["Cu", "4i", 0.1244, 0, 0.6925], ["Cu", "4i", 0.2594, 0, 0.9326], ["Ga", "4i", 0.3069, 0, 0.2077]], "relaxed_in": "r²SCAN", "starting_structure": "a calculated one from the Alexandria database"}, "values": {"unscreened_plasma_energy_of_free_electrons_eV": 2.96, "least_unscreened_plasma_energy_over_polarisations_eV": 1.59, "polarisation_of_plasmon_and_onset": "in the direction in which the crystal conducts best", "lowest_plasmon_eV": 9.38, "interband_onset_eV": null, "reflectance_percent": {"450 nm": 50, "550 nm": 57, "633 nm": 57, "650 nm": 58}, "permittivity_at_633_nm": {"ε1": -4.8, "ε2": 13}, "dip_in_reflectance": {"wavelength_nm": 390, "reflectance_percent": 34}, "interband_ε2": {"0.5 eV": 61, "0.75 eV": 39, "1 eV": 30, "1.25 eV": 22, "1.5 eV": 19, "2 eV": 12, "3 eV": 5.7, "5 eV": 4.3}, "plasmonic_quality_−ε1/ε2_at_633_nm": 0.37, "colour_CIELAB": {"L*": 80, "a*": -3, "b*": 7, "C*": 8}, "sunlight_absorbed_by_an_opaque_piece_percent": 42, "daylight_through_a_10_nm_film_percent": 37, "width_of_hyperbolic_range_eV": 0.0, "absorption_of_a_small_sphere_in_water_um2_per_um3": {"400 to 700 nm": 29, "700 to 1350 nm": 5.6}, "mean_interband_ε2_from_800_to_2500_nm": 32}, "ground_state": {"method": "r²SCAN", "program": "dft", "energy_above_hull_meV_per_atom": 39, "magnetic_order": "none"}, "notes_on_the_results": {"notes": ["The free electrons' plasma energy is 2.96 eV (4.3 along b, 2.2 nearly perpendicular to the ab plane and 1.6 at 9° from a). The plasmon is given for light polarised in the direction in which the crystal conducts best. That polarisation's ε₁ first rises through zero at 3.05 eV, but with an ε₂ of 4.2 that is too damped to count as a plasmon. With such a loss a zero counts only if its width is under a fifth of its energy, and this one's width is 0.74 eV. The lowest zero that is sharp, or has little loss, is the plasmon at 9.38 eV.", "Up to 8 eV, the mean ε₂ of the transitions between bands has a local peak of 8.5 at 3.6 eV. For light polarised in the direction in which the crystal conducts best, the ε₂ of the transitions between bands is already over 1 at 0.3 eV, the lowest energy that is looked at, so no onset is given. A clear window, in which it stays under 1 just above the plasmon, is looked for only where the plasmon lies under 5 eV.", "At 633 nm, by axis, ε is −9.4 + 15i at 35° from c, −9.0 + 11i along b and 4.1 + 13i at 25° from a. Depending on the polarisation, the reflectance runs from 42 to 65%, a contrast of 23 points.", "Between 0.5 and 5 eV, a small sphere of it in water absorbs with its most prominent peak at 2.86 eV, where its cross-section for each volume is 51 μm² per μm³ and ε is −2.3 + 4.0i for the polarisation that absorbs most. By 5 eV that cross-section has risen further, to 116. The sphere's plasmon needs ε₁ near −3.5 and a small ε₂.", "From 0.3 eV, the lowest energy that is looked at, to 3.75 eV, ε₁ is negative for one polarisation and positive for another. But to count as hyperbolic it has to be larger in size than ε₂ in both, and no such range is 0.05 eV wide. Within that stretch it comes nearest at 1.28 eV, where ε is −19 + 16i along b and 8.4 + 14i at 21° from a."]}, "run_times": {"this_property": ["r²SCAN single point with independent-particle optics (9 atoms, 300 k-points, 146 bands, k·p interpolation between the k-points): 50 s on 16 vCPUs (AMD EPYC)."]}}